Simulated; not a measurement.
{"formula": "TiPtSn", "space_group": "F-43m", "property": "Seebeck coefficient against doping and temperature", "of": {"carriers": "electrons"}, "method": {"name": "Boltzmann equation at a constant relaxation time, on HSE06's bands with spin–orbit coupling", "program": "The DFT code and BoltzTraP2 26.3.1", "known_error": "In our tests on 16 doped crystals with gaps under 1 eV in r²SCAN, it missed 66 measured coefficients by 20 μV/K in the median, and nine in ten by under 70. Our tests had bands that were fitted to HSE06's levels at fewer k-points."}, "notes": ["In an intermetallic compound of a transition metal, HSE06 can make the gap far too wide.", "Each mass is that of one parabolic band with as many electrons and the same conductivity or Seebeck coefficient. Those are of the electrons alone, and count the undoped crystal's own among them.", "While one sign of carrier conducts, the coefficient depends on how the relaxation time changes with energy, and not on its length. The second set of values has scattering in proportion to the density of states, which in doped crystals missed measurements by more, nearly always falling short, and sometimes had the wrong sign.", "Doping only moves the Fermi level in the static crystal's bands, which is crude at 10²¹ per cm³. Phonon drag and polarons are left out, and whether the crystal can be so doped or so heated isn't calculated.", "The remaining notes are on the crystal's structure and ground state.", "In an intermetallic compound, boride, carbide or silicide of a transition metal, the gap in r²SCAN can be too wide as well as too narrow.", "With spin–orbit coupling a gap in r²SCAN is usually too narrow, so it needn't be nearer the real one than the gap without."], "caution": "Some of these results are doubtful; see the notes after them.", "values": {"net_doping_per_cm3": [1e+18, 1e+19, 1e+20, 1e+21], "seebeck_coefficient_microvolt_per_K": {"300 K": [-629, -431, -237, -84], "600 K": [-724, -526, -329, -154], "900 K": [-699, -585, -388, -202]}, "seebeck_coefficient_with_scattering_by_density_of_states_microvolt_per_K": {"300 K": [-587, -389, -196, -46], "600 K": [-665, -467, -270, -92], "900 K": [-624, -514, -318, -130]}, "conductivity_over_relaxation_time_1e18_per_ohm_m_s": {"300 K": [0.019, 0.19, 1.9, 19], "600 K": [0.019, 0.19, 1.9, 18], "900 K": [0.019, 0.17, 1.7, 16]}, "undoped_seebeck_coefficient_microvolt_per_K": {"600 K": 6, "900 K": 17}, "undoped_seebeck_coefficient_with_scattering_by_density_of_states_microvolt_per_K": {"600 K": 66, "900 K": 78}, "undoped_conductivity_over_relaxation_time_1e18_per_ohm_m_s": {"600 K": 7.7e-05, "900 K": 0.0078}, "undoped_carriers_of_each_sign_per_cm3": {"600 K": 2000000000000000.0, "900 K": 2.2e+17}, "fermi_level_above_the_conduction_band_bottom_eV": {"300 K": [-0.13, -0.07, 0.0, 0.12], "600 K": [-0.31, -0.19, -0.06, 0.1], "900 K": [-0.51, -0.33, -0.15, 0.05]}, "conductivity_mass_in_electron_masses": {"300 K": [1.5, 1.5, 1.5, 1.5], "600 K": [1.5, 1.5, 1.5, 1.5], "900 K": [1.6, 1.6, 1.6, 1.7]}, "seebeck_mass_in_electron_masses": {"300 K": [2.9, 2.8, 2.8, 2.9], "600 K": [3.0, 3.0, 3.0, 3.2], "900 K": [3.2, 3.2, 3.2, 3.3]}, "highest_power_factor_over_relaxation_time_1e10_W_per_m_K2_s": {"300 K": 14, "600 K": 43, "900 K": 67}, "doping_at_that_power_factor_per_cm3": {"300 K": 4e+20, "600 K": 1e+21, "900 K": 1e+21}, "seebeck_coefficient_at_that_power_factor_microvolt_per_K": {"300 K": -129, "600 K": -154, "900 K": -202}, "gap_of_these_bands_eV": 1.24}, "structure": {"cell": {"a": 6.188}, "sites": [["Ti", "4a", 0, 0, 0], ["Pt", "4c", 0.25, 0.25, 0.25], ["Sn", "4b", 0.5, 0.5, 0.5]], "relaxed_in": "r²SCAN", "starting_structure": "a measured one from the Crystallography Open Database"}, "ground_state": {"method": "r²SCAN", "program": "dft", "energy_above_hull_meV_per_atom": 0, "magnetic_order": "none"}, "notes_on_the_results": {"notes": ["HSE06's levels were calculated at every k-point. A rough fit to them, from r²SCAN's bands, served only to choose the first of those k-points.", "The bands have a gap of 1.24 eV, against a gap of 0.87 eV in r²SCAN with spin–orbit coupling.", "Within 0.3 eV of their bottom, the conduction bands have minima at X (3 valleys) and at X (3 valleys, 0.19 eV higher). Valleys with a barrier of under 15 meV between them count as one. Where two bands cross, the interpolation can make the crossing look like a valley.", "The sums count the calculated bands' states within 1.2 eV of the band edges, with BoltzTraP2's limit on the Fermi function's argument (fd._FD_XMAX) set to 60. For the second set, our script finds the mean squared velocity at each energy in bins of 0.005 meV, on up to eight randomly shifted k-meshes.", "BoltzTraP2 interpolated the bands from 112 k-points that symmetry leaves distinct, and misses further points near the edges by about 1 meV. As a check, the sums were repeated with those further points in the interpolation, with other random shifts. That changes the given tables of Seebeck coefficients and conductivities by 2% or less, with a coefficient's size taken as at least 86 μV/K and at most 500.", "The undoped crystal's own electrons and holes change the coefficient by 10 μV/K or more up to 10¹⁸ per cm³ at 900 K, and the second set's often at heavier doping and lower temperature too. Those values hang on the gap, and on giving electrons and holes the same relaxation time.", "The undoped values hang on the gap, and the coefficient above all on the assumption that electrons and holes have the same relaxation time. At 600 K they hold only for a perfect crystal, since a real one's defects can outnumber so few carriers. At 300 K so few carriers cross the gap that they aren't given.", "The highest power factor is sought among the dopings of 10¹⁷ to 10²¹ per cm³ that give the coefficient the carriers' own sign, and leave the Fermi level within 0.5 eV of the gap. At 600 and 900 K it is still rising at one of those limits."]}, "run_times": {"this_property": ["r²SCAN+SOC single point with band energies, 7 runs (3 atoms, 6×6×6 k-mesh): from 9 s (bands at 10 k-points) to 18 s (bands at 97 k-points) on 4 vCPUs, summing to 89 s.", "Gaussian-process model of a hybrid's correction to the bands, 5 runs: 1 to 4 s each on 4 vCPUs (AMD EPYC), summing to 10 s.", "HSE06+SOC single point with band energies, 5 runs (3 atoms, 5×5×5 k-mesh, light settings): from 51 s (bands at 28 k-points) to 4.6 min (bands at 202 k-points) on 16 vCPUs, summing to 8.2 min.", "BoltzTraP2, band interpolation and Boltzmann transport, 2 runs (3 atoms, 14 bands): 23 s (112 irreducible k-points) and 34 s (152 irreducible k-points) on 4 vCPUs (AMD EPYC).", "BoltzTraP2, band interpolation and search for valleys (3 atoms, 14 bands, 112 irreducible k-points): 6 s on 4 vCPUs (AMD EPYC).", "Together these used 2.4 vCPU-hours."]}}